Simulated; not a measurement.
{"subject": "3C-SiC with Sb on 0.926% of the C sites (4.5×10²⁰ cm⁻³)", "series": ["Dopants on 0.926% of the C sites of 3C-SiC (4.5×10²⁰ cm⁻³)", "Sb on C in 3C-SiC"], "host": {"name": "3C-SiC", "space_group": "F-43m", "conventional_vectors_ang": {"a": [4.357, 0.0, 0.0], "b": [0.0, 0.0, 4.357], "c": [0.0, -4.357, 0.0]}, "about": "Its lattice was relaxed beforehand in our DFT code, with r²SCAN.", "conduction_edge_at": "X", "valence_edge_at": "Γ"}, "cell": {"about": "One neutral dopant in a periodic cell with the undoped lattice, so the dopants form an ordered array, all of them substitutional, with no pairs, clusters or compensating defects. It doesn't show whether so much can be dissolved, or how much of it would be active in a real sample. In particular, one neutral dopant can't form a negative DX centre by taking another's electron.", "formula": "Si108C107Sb", "nearest_dopants_apart_ang": 13.1, "vectors_ang": [[13.07, 0.0, 0.0], [0.0, 13.07, 0.0], [0.0, 0.0, 13.07]]}, "structure": {"method": "r²SCAN in VASP 6.6.1 (our patched build), on a k-mesh of 3×3×3, through Γ, with our own optimiser. PBEsol first relaxed 6 starts with no symmetry in a cell of 64 atoms: the dopant on its site, with its neighbours moved out or in, with a bond broken in either of two ways, and shaken. r²SCAN then relaxed the lowest few there, each with the symmetry that it nearly had, and the best once more with no symmetry and a bond stretched. The lowest, and up to three others that might be lower at this concentration, were then relaxed in this cell. A form with less symmetry is taken only if it's lower by about 0.03 eV. In r²SCAN, a dopant whose valence differs from the replaced atom's began with a moment, and unless one is given lost it, or was lower without it. A hybrid's own relaxation, which wasn't run, might trap a carrier that this leaves free.", "site": "C site, beside 4 Si", "point_group": "-43m", "keeps_the_site's_symmetry": true, "dopant's_move_ang": 0.0, "bonds_ang": ["Si 2.313", "Si 2.313", "Si 2.313", "Si 2.313"], "the_replaced_atom's_bonds_ang": ["Si 1.887", "Si 1.887", "Si 1.887", "Si 1.887"], "atoms_near_the_dopant_ang": ["Sb 0.000 0.000 0.000", "Si -1.336 1.336 1.336", "Si -1.336 -1.336 -1.336", "Si 1.335 1.336 -1.336", "Si 1.336 -1.336 1.336", "C 0.000 2.252 2.252", "C -0.001 2.252 -2.252", "C 0.000 -2.252 2.252", "C 0.000 -2.252 -2.252", "C 2.252 0.000 2.252", "C 2.252 0.000 -2.252", "C 2.252 2.252 0.000", "C 2.252 -2.252 -0.001", "C -2.252 -0.001 2.252", "C -2.252 0.001 -2.252", "C -2.252 2.252 -0.001", "C -2.252 -2.252 0.001", "Si 1.094 -3.292 -1.094", "Si 1.094 -1.094 -3.292", "Si -1.094 1.094 -3.292", "Si -1.094 3.292 -1.094", "Si -1.094 -3.292 1.094", "Si -1.094 -1.094 3.292", "Si 1.094 1.094 3.292", "Si 1.094 3.292 1.094", "Si 3.292 1.094 1.094", "Si 3.292 -1.094 -1.094", "Si -3.292 1.094 -1.094", "Si -3.292 -1.094 1.094"]}, "lattice_strain": {"method": "r²SCAN in VASP 6.6.1 (our patched build): the doped cell's stress, less the undoped cell's and corrected for the plane waves' cutoff and the forces left on its atoms, over the host's stiffness. This is the strain that would free the cell, to first order, averaged over the dopant's orientations. It includes the free carriers' own effect. The bands below are at the undoped lattice, and the gap's further change is the undoped host's under this strain, in r²SCAN.", "known_error": "Against measured lattices, for 17 dopants in Si, Ge, diamond, GaAs, GaSb and two oxides, the median error in the strain over the dopants' density was 0.25 Å³, or 9%, with every sign right, which passed our check. In those oxides, Nb's in SrTiO₃ was 1% too large, and Sn's in In₂O₃ 37% too small. It has no layered host.", "mean_linear_strain_percent": 0.327, "linear_strain_over_the_dopants'_density_ang3": 7.31, "gap's_further_change_eV": 0.006}, "bands": {"method": "Each method is a self-consistent run in VASP 6.6.1 (our patched build) on the structure above, with a Gaussian smearing of 0.08 eV and no spin–orbit coupling. Our own script unfolds its orbitals by projecting them on the host's Bloch states. A doped cell's band edge is where most of the weight of the host's edge state has gone, so the dopant's own states may lie in the gap beyond it. Where the dopant splits degenerate states, an edge or valley is the mean of those that fold onto one k-point of the cell. Changes are from the same cell with no dopant, and an edge's own shift is against the mean potential at the cores of the host's atoms beyond the dopant's neighbours. A share on an atom is that of the weight within all the atoms' spheres. Carriers count as free where over half of their orbital (or 35%, if that gives a whole number of them) lies on the host's few states nearest the edge, or nearly all on its nearest dozen, and the edge itself holds some. Two filled orbitals that share one such state evenly count as one. The plane waves reach 430 eV, with the PAW files C_GW, Sb_GW and Si_GW. The undoped host's Fermi surface for that many carriers comes from fine k-meshes of its primitive cell, in the same method, at 0 K, and gives the rigid bands' values. The unfolded band's shift and slope at 2 pairs of k-points then give the values with the dopant, and those with the same carriers in a uniform background in its place. Those points lie away from the array's Bragg planes, on HSE06's surface for the nearest of 0.5, 1, 2 or 3 carriers in the cell. An ordered array also slows an orbital just by mixing in the host's states that it folds nearby, as a random alloy wouldn't. So the slope is divided by that which the same mixture of up to 14 of the nearest would have in the rigid bands. The Fermi level and the edges keep the array's repulsion between those states, except among nearly level ones, whose mean is taken. The optical mass is ne²/ε₀ωp², with ωp unscreened, so a measured plasma edge lies lower by about √ε∞. It has no enhancement by phonons. None of these functionals has the carriers' dynamical screening, which narrows a real doped crystal's gap, and only the hybrid has part of their exchange. The array folds host states near the conduction edge onto each other, and the dopant's self-consistent potential mixes them. The scattering potential is the root-mean-square matrix element between those that first become nearly level, about 0.00 eV from the edge and 1.44 Å⁻¹ apart, times the cell's volume. Where a second band is nearly level at the same wavevector, the mean includes the element with it too, which may be zero by symmetry. In the Born approximation the rate of scattering between them goes as its square. It isn't a mobility, and says nothing of scattering between other states. It's left out where the dopant mixes them strongly with further levels.", "known_error": "The masses missed our check against measured plasma energies: for 10 pairs of host and dopant, HSE06's median error was 32%, and the meta-GGAs' 19 to 34%. In HSE06, Mo in In₂O₃ got no mass, and counts as a miss. P in Ge was within 1%, Sn in In₂O₃ about 10% too light, C in GaAs 45% too heavy, and Nb in SrTiO₃ 65% too light. Two labs' masses for Al in ZnO themselves differ by a factor of 1.8. The rise of the absorption edge, or of the Fermi level over the valence edge, missed our check: for 10 donors in oxides and GaN, HSE06's was always above the measured one, by a median of 0.24 eV, or 82%, and the meta-GGAs' by 0.23 to 0.29 eV. It had the right order in 39 of the 41 pairs of one lab's samples that differ by over 0.05 eV. The gap's narrowing by carriers missed our check: for Si in β-Ga₂O₃ and Zn in GaAs, HSE06 gave only about 12% of that inferred from measurements, and the meta-GGAs about 5%. In our tests on F in ZnO and Al in Si, a cutoff of 620 eV with finer grids moved the meta-GGAs' change of gap, Fermi level and mass by at most 1%. For Al in 54 atoms of Si, a finer k-mesh moved HSE06's by 3%, 1% and under 1%. The array's shape matters. For 147 dopants in two shapes of cell, scaled to one concentration, r²SCAN's change of gap differed by a median of 0.012 eV (28% of it), and for one in ten by over 0.04 eV, or more than its own size. Between two shapes of cell, for 120 donors and acceptors in r²SCAN, the dopant's effect on the Fermi level differed by a median of 0.006 eV (2% of its depth), and for one in ten by over 0.04 eV (9%). Its effect on the mass differed by under 4% of the mass for nine in ten.", "r²SCAN, a meta-GGA": {"k_mesh": "4×4×4, shifted off Γ", "spin": "It was run without spin.", "outcome": "Each dopant gives 1 free electron to the host's conduction band, or 4.5×10²⁰ cm⁻³.", "undoped_gap_eV": 1.72, "gap_change_eV": -0.194, "conduction_edge": {"shift_eV": -0.046, "weight_kept_percent": 98, "on_the_dopant_percent": 1.7, "split_between": [{"shift_eV": -0.175, "weight_percent": 32}, {"shift_eV": 0.017, "weight_percent": 66}]}, "valence_edge": {"shift_eV": 0.148, "weight_kept_percent": 55, "on_the_dopant_percent": 17.0, "split_between": [{"shift_eV": -0.154, "weight_percent": 42}, {"shift_eV": 0.148, "weight_percent": 55}]}, "free_electrons": {"with_the_dopant": {"fermi_level_above_the_conduction_edge_eV": 0.262, "fermi_level_above_the_valence_edge_eV": 1.789, "optical_mass_in_electron_masses": 0.325, "unscreened_plasma_energy_eV": 1.38}, "undoped_in_a_uniform_background": {"gap_change_eV": -0.004, "fermi_level_above_the_conduction_edge_eV": 0.305, "optical_mass_in_electron_masses": 0.326, "unscreened_plasma_energy_eV": 1.38}, "undoped_with_rigid_bands": {"fermi_level_above_the_conduction_edge_eV": 0.305, "optical_mass_in_electron_masses": 0.326, "unscreened_plasma_energy_eV": 1.38, "states_at_the_fermi_level_per_eV_cm3": 2.3e+21}, "rigid_bands'_change_with_spin_orbit_coupling": {"fermi_level's_depth_eV": -0.001, "optical_mass_percent": 0}}, "band_at_the_fermi_surface": {"slope_over_the_undoped_band's": 1.0, "at_each_pair_of_k_points": [1.0, 1.0], "with_only_the_seven_nearest_put_down_to_the_array": 0.99, "with_the_array's_own_slowing": 1.0, "weight_kept_percent": 82, "on_the_dopant_percent": 2.7, "mostly_in_its_shell": "s", "on_the_replaced_atom_when_undoped_percent": 0.3}, "scattering_potential_for_electrons_eV_ang3": 140.0}, "TASK, a meta-GGA made for band gaps": {"k_mesh": "4×4×4, shifted off Γ", "spin": "It was run without spin.", "outcome": "Each dopant gives 1 free electron to the host's conduction band, or 4.5×10²⁰ cm⁻³.", "undoped_gap_eV": 1.99, "gap_change_eV": -0.232, "conduction_edge": {"shift_eV": -0.06, "weight_kept_percent": 98, "on_the_dopant_percent": 1.7, "split_between": [{"shift_eV": -0.21, "weight_percent": 32}, {"shift_eV": 0.012, "weight_percent": 66}]}, "valence_edge": {"shift_eV": 0.172, "weight_kept_percent": 52, "on_the_dopant_percent": 18.0, "split_between": [{"shift_eV": -0.154, "weight_percent": 45}, {"shift_eV": 0.172, "weight_percent": 52}]}, "free_electrons": {"with_the_dopant": {"fermi_level_above_the_conduction_edge_eV": 0.27, "fermi_level_above_the_valence_edge_eV": 2.028, "optical_mass_in_electron_masses": 0.306, "unscreened_plasma_energy_eV": 1.42}, "undoped_in_a_uniform_background": {"gap_change_eV": -0.014, "fermi_level_above_the_conduction_edge_eV": 0.325, "optical_mass_in_electron_masses": 0.307, "unscreened_plasma_energy_eV": 1.42}, "undoped_with_rigid_bands": {"fermi_level_above_the_conduction_edge_eV": 0.324, "optical_mass_in_electron_masses": 0.307, "unscreened_plasma_energy_eV": 1.42, "states_at_the_fermi_level_per_eV_cm3": 2.2e+21}}, "band_at_the_fermi_surface": {"slope_over_the_undoped_band's": 1.0, "at_each_pair_of_k_points": [1.0, 1.01], "with_only_the_seven_nearest_put_down_to_the_array": 1.0, "with_the_array's_own_slowing": 1.0, "weight_kept_percent": 79, "on_the_dopant_percent": 2.7, "mostly_in_its_shell": "s", "on_the_replaced_atom_when_undoped_percent": 0.3}, "scattering_potential_for_electrons_eV_ang3": 160.0}, "LAK, a meta-GGA made for gaps and bonding": {"k_mesh": "4×4×4, shifted off Γ", "spin": "It was run without spin.", "outcome": "Each dopant gives 1 free electron to the host's conduction band, or 4.5×10²⁰ cm⁻³.", "undoped_gap_eV": 2.135, "gap_change_eV": -0.245, "conduction_edge": {"shift_eV": -0.07, "weight_kept_percent": 98, "on_the_dopant_percent": 1.8, "split_between": [{"shift_eV": -0.229, "weight_percent": 32}, {"shift_eV": 0.007, "weight_percent": 66}]}, "valence_edge": {"shift_eV": 0.175, "weight_kept_percent": 50, "on_the_dopant_percent": 19.0, "split_between": [{"shift_eV": -0.147, "weight_percent": 46}, {"shift_eV": 0.175, "weight_percent": 50}]}, "free_electrons": {"with_the_dopant": {"fermi_level_above_the_conduction_edge_eV": 0.228, "fermi_level_above_the_valence_edge_eV": 2.118, "optical_mass_in_electron_masses": 0.335, "unscreened_plasma_energy_eV": 1.36}, "undoped_in_a_uniform_background": {"gap_change_eV": -0.015, "fermi_level_above_the_conduction_edge_eV": 0.296, "optical_mass_in_electron_masses": 0.335, "unscreened_plasma_energy_eV": 1.36}, "undoped_with_rigid_bands": {"fermi_level_above_the_conduction_edge_eV": 0.295, "optical_mass_in_electron_masses": 0.336, "unscreened_plasma_energy_eV": 1.36, "states_at_the_fermi_level_per_eV_cm3": 2.4e+21}}, "band_at_the_fermi_surface": {"slope_over_the_undoped_band's": 1.0, "at_each_pair_of_k_points": [1.0, 1.01], "with_only_the_seven_nearest_put_down_to_the_array": 0.99, "with_the_array's_own_slowing": 0.99, "weight_kept_percent": 73, "on_the_dopant_percent": 3.1, "mostly_in_its_shell": "s", "on_the_replaced_atom_when_undoped_percent": 0.2}, "scattering_potential_for_electrons_eV_ang3": 170.0}, "no_result": {"HSE06": "It wasn't run in this cell."}, "agreement": "The methods agree on the number of free carriers. At the undoped lattice the gap narrows in r²SCAN, TASK and LAK. Against the rigid bands', the optical mass changes by no more than 8% in r²SCAN, TASK and LAK."}, "run_times": ["PBEsol relaxation of a doped cell in VASP, 6 runs (64 atoms): 163 to 220 s each on 8 vCPUs (AMD EPYC).", "r²SCAN relaxation of a doped cell in VASP (64 atoms): 731 s on 16 vCPUs (AMD EPYC).", "r²SCAN relaxation of a doped cell in VASP, 2 runs (64 to 216 atoms): 1,073 to 3,628 s each on 32 vCPUs (AMD EPYC).", "r²SCAN bands of the doped cell in VASP (216 atoms): 2,073 s on 32 vCPUs (AMD EPYC).", "r²SCAN stress of the doped cell in VASP (216 atoms): 1,505 s on 32 vCPUs (AMD EPYC).", "r²SCAN stress of the undoped cell in VASP (216 atoms): 1,620 s on 32 vCPUs (AMD EPYC).", "r²SCAN bands of the undoped cell in VASP (216 atoms): 1,321 s on 32 vCPUs (AMD EPYC).", "r²SCAN bands of the undoped cell with carriers in a uniform background in VASP (216 atoms): 1,504 s on 32 vCPUs (AMD EPYC).", "TASK bands of the doped cell in VASP (216 atoms): 1,160 s on 32 vCPUs (AMD EPYC).", "TASK bands of the undoped cell in VASP (216 atoms): 814 s on 32 vCPUs (AMD EPYC).", "TASK bands of the undoped cell with carriers in a uniform background in VASP (216 atoms): 1,778 s on 32 vCPUs (AMD EPYC).", "LAK bands of the doped cell in VASP (216 atoms): 1,359 s on 32 vCPUs (AMD EPYC).", "LAK bands of the undoped cell in VASP (216 atoms): 1,505 s on 32 vCPUs (AMD EPYC).", "LAK bands of the undoped cell with carriers in a uniform background in VASP (216 atoms): 1,696 s on 32 vCPUs (Intel Xeon)."]}